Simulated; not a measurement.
{"formula": "Ba3HfF10", "space_group": "Cmcm", "property": "vacancy", "of": {"defect": "Hf vacancy", "charge": 0}, "method": {"name": "r²SCAN supercell, relaxed in a fixed cell", "program": "dft", "known_error": "In 25 pure metals the vacancy's energy was 0.3 eV from the measured one on average and up to 1.1 eV off, and five vacancies other than O's in compounds with a gap were 0.2 to 1.1 eV too low; no alloy or metallic compound was checked, and of magnetic compounds only two oxides, whose O vacancies were 0.3 and 0.9 eV too high."}, "notes": ["It is in a supercell of 84 atoms that repeats every 10.6 Å.", "In the compound the chemical potential of Hf is at most its element's, and wherever it is lower, the vacancy costs less by as much.", "Only the neutral defect was calculated, though in a crystal with a gap a charged one may cost less.", "The values leave out spin–orbit coupling.", "The remaining notes are on the crystal's structure and ground state.", "The gap of a halide in r²SCAN is typically 25 to 35% too narrow, by our tests."], "caution": "Some of these results are doubtful; see the notes after them.", "structure": {"cell": {"a": 10.964, "b": 13.302, "c": 6.084}, "sites": [["Ba", "4c", 0, 0.1117, 0.25], ["Ba", "8g", 0.2133, 0.3884, 0.25], ["Hf", "4c", 0, 0.68, 0.25], ["F", "8e", 0.1387, 0, 0], ["F", "8f", 0, 0.3976, 0.0394], ["F", "8g", 0.1621, 0.5961, 0.25], ["F", "16h", 0.1165, 0.2315, 0.5412]], "relaxed_in": "r²SCAN", "starting_structure": "a guess, made by putting other elements into another crystal's structure, and relaxing or resizing it with learned potentials"}, "values": {"formation_energy_with_its_atom_put_in_its_element_eV": 22.12, "element_as": "hcp Hf (space group P6_3/mmc)", "change_of_net_moment_muB": 0.0}, "ground_state": {"method": "r²SCAN", "program": "dft", "energy_above_hull_meV_per_atom": 4, "magnetic_order": "none"}, "notes_on_the_results": {"notes": ["Those differ slightly, which adds to the error of any difference between the runs, and can by itself fail a check.", "With no atom moved, it would take 27.02 eV in a run without spin, and perhaps far less with spin.", "Relaxing moves the nearest atoms: 8 F by between 0.42 Å inwards and 0.55 Å outwards. That counts only the distance from the site, and the whole move is up to 2.13 Å. The distances that shorten by 0.4 Å or more, to under 3.6 Å, are 2 Ba–F from 5.24 to 3.40 Å, 2 F–F from 2.50 to 1.60 Å, 2 F–F from 2.60 to 1.82 Å, 2 F–F from 3.43 to 2.73 Å, 2 F–F from 3.96 to 2.74 Å, 1 F–F from 3.56 to 2.85 Å and 13 more, which may include new bonds.", "The crystal's gap in r²SCAN is 7.41 eV, and the vacancy leaves 4.0 empty states in it, about 2.4 eV above the valence band. Its filled levels lie up to about 0.3 eV above the valence band.", "Many real oxides, nitrides and halides trap a hole on one or two anions beside a cation's vacancy, and a functional without exact exchange tends to spread it. So such a vacancy's empty levels may lie much deeper in the gap, and nothing here shows that it is a shallow acceptor.", "A learned potential (PET-OMat) gave DFT its first guess. It also pushed the atoms around this vacancy to look for other minima, and the lowest that it reached in that way led DFT to a higher form. Nine further starting structures for DFT had a new bond or two between the vacancy's anions, or one anion moved into the empty site. Those gave no clearly lower form. Also relaxed: the same site from a pushed guess, 0.24 eV higher (its largest move is F's 2.08 Å, its shortest new contact is F–F at 1.66 Å and its highest filled level lies about 0.5 eV above the valence band); the same site from the undistorted crystal, 0.61 eV higher (its largest move is F's 1.48 Å, its shortest new contact is F–F at 1.58 Å and its highest filled level lies about 0.4 eV above the valence band); the same site from a starting structure with bonded anions, 0.65 eV higher (its largest move is F's 1.49 Å, its shortest new contact is F–F at 1.57 Å and its highest filled level lies about 0.5 eV above the valence band); the same site from a starting structure with an anion in the empty site, 0.76 eV higher; the same site from a starting structure with an anion in the empty site, 0.76 eV higher; the same site from a starting structure with bonded anions, 0.84 eV higher; the same site from a starting structure with bonded anions, 0.85 eV higher; the same site from a starting structure with bonded anions, 1.00 eV higher; the same site from a starting structure with an anion in the empty site, 1.32 eV higher."]}, "run_times": {"this_property": ["The learned potential PET-OMat, relaxations of a supercell with a vacancy (83 atoms, 1 defect position): 1.8 min on 16 vCPUs (Intel Xeon).", "r²SCAN relaxation in a fixed cell, 15 runs (4 k-points): from 24 s (84 atoms, 5 steps) to 2.6 min (83 atoms, 33 steps) on 16 vCPUs (AMD EPYC), summing to 24 min.", "r²SCAN single point, 26 runs (83 atoms): from 15 s (4 k-points) to 48 s (4 k-points, spin-polarised) on 16 vCPUs (AMD EPYC), summing to 15 min.", "r²SCAN single point, 2 runs (28 atoms): 10 s (12 k-points) and 20 s (36 k-points) on 4 vCPUs (AMD EPYC).", "r²SCAN single point, 4 runs (83 atoms, 4 k-points, spin-polarised): 2.4 to 5.4 min each on 16 vCPUs (AMD EPYC), summing to 13 min.", "Together these used 14 vCPU-hours.", "Its runs, timed or not, include those on the perfect crystal, but not any shared ones behind its element's energy."]}}